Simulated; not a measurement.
{"formula": "Rb2KNpCl6", "space_group": "P2_1/c", "property": "Mössbauer parameters", "of": {"nucleus": "237Np"}, "method": {"name": "r²SCAN", "program": "dft", "known_error": "In our tests its isomer shifts missed 6 measured ones by 6 mm/s on average, of a range of 92."}, "notes": ["The parameters are for atoms at rest. They are calculated with harder PAW data than usual. Velocities are for the γ ray of 59.54 keV. They are calculated without the U, on the structure and in the magnetic order that r²SCAN+U gave. The coupling is eQVzz, for the ground level's tabulated quadrupole moment Q of +3886 mb (Stone, IAEA, INDC(NDS)-0833, 2021).", "The isomer shift is against NpAl₂, from the density at the nucleus by a straight line that is fitted to the measured shifts of 6 sites. So few sites, of which only one is in a metal, make the known error itself unsure. The one of Np(VI) was missed by 16 mm/s when it was left out of the fit. We haven't compared this nucleus's calculated couplings with measured ones.", "Spin–orbit coupling is left out, which can move the gradients at and beside Np. In our tests it moved some heavy elements' by next to nothing, and Bi's in Bi₂Se₃ by over half.", "The gradients are those of the magnetic state, whose order, uneven filling of the orbitals or slight distortion can give a site a gradient or an asymmetry that the structure's symmetry forbids.", "The remaining notes are on the crystal's structure and ground state.", "The ground state's moments on neptunium are the spins alone, without the orbital moments that spin–orbit coupling brings. The real moments on neptunium, and their order, may be quite different, or they may vanish.", "With spin–orbit coupling a gap in r²SCAN+U is usually too narrow, so it needn't be nearer the real one than the gap without.", "r²SCAN+U can choose the wrong magnetic order, or give one to a crystal that really has none."], "caution": "The crystal's structure or ground state is in some doubt; see the notes after the results.", "structure": {"cell": {"a": 7.634, "b": 8.166, "c": 13.452, "beta": 125.23}, "sites": [["Rb", "4e", 0.2762, 0.0733, 0.7498], ["K", "2a", 0, 0, 0], ["Np", "2d", 0.5, 0, 0.5], ["Cl", "4e", 0.149, 0.0463, 0.2645], ["Cl", "4e", 0.2671, 0.6853, 0.0565], ["Cl", "4e", 0.3854, 0.2162, 0.0612]], "relaxed_in": "r²SCAN+U (U = 1 eV on Np)", "starting_structure": "a calculated one from the Alexandria database"}, "values": {"sites": {"Np": {"isomer_shift_mm_per_s": 30, "quadrupole_coupling_mm_per_s": null}}}, "ground_state": {"method": "r²SCAN+U", "program": "dft", "energy_above_hull_meV_per_atom": 21, "magnetic_order": "ferromagnetic", "kind_of_order_is_decided_in_this_method": false}, "notes_on_the_results": {"notes": ["At Np the calculation gives a quadrupole coupling eQVzz of −19.71 mm/s, from Vzz = −10.1 at 46° to its shortest bond (to Cl) and η = 0.17, with Vzz in 10²¹ V/m².", "No quadrupole coupling is given as a value, since the f shell may be partly filled, and this calculation can't be relied on for which of its orbitals are filled.", "No hyperfine field is given, since at Np it usually comes mostly from the 5f electrons' orbital moment, which needs spin–orbit coupling.", "The remaining notes are on the crystal's structure and ground state.", "The magnetic order is undecided, since the lowest states are too close to rank with confidence. The spins lie 7.6 Å or more apart and hardly couple, so they would be paramagnetic at all but the lowest temperatures.", "The electrons with a U may settle in several states, and this is the lowest that a search found in this cell."]}, "run_times": {"this_property": ["r²SCAN single point, 2 runs (20 atoms, spin-polarised): 14 s (18 k-points) and 32 s (60 k-points) on 16 vCPUs (AMD EPYC).", "r²SCAN single point with electric field gradients (20 atoms, 60 k-points, spin-polarised, 800 eV cutoff): 1.8 min on 16 vCPUs (AMD EPYC).", "Together these used 41 vCPU-minutes."]}}